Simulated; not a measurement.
{"material": "amorphous Sn₆₅In₂₄Zn₁₁ oxide", "nominal_atomic_percent": {"In": 8.66, "O": 63.9, "Sn": 23.47, "Zn": 3.97}, "how_its_cells_were_made": "The learned potential PET-MAD-S 1.6 cooled 6 melts of about 99 atoms (starting temperature 3500 to 3900 K) at 76 to 260 K/ps, with its pressure corrected to DFT's, to 45% of their starting temperature, and then to 300 K in a few ps. VASP, in r²SCAN+rVV10 without spin, then relaxed each glass's atoms and volume at 0 K. Springs kept the hot anions from pairing. So fast a quench leaves more disorder than a real glass has, and the composition may really crystallise or unmix.", "cell": "Number 3 of 6. One cell's values scatter about the glass's.", "atoms_in_the_cell": {"In": 10, "O": 65, "Sn": 23, "Zn": 4}, "structure": {"method": "A learned potential's quench, last relaxed in r²SCAN+rVV10 by our DFT code.", "cubic_cell_side_angstrom": 10.916, "positions_angstrom": {"In": [[4.83, 3.1, 5.99], [9.7, 10.69, 2.01], [1.36, 3.23, 9.97], [2.14, 9.5, 6.75], [4.83, 6.38, 7.02], [1.88, 6.63, 8.64], [10.04, 10.78, 5.19], [6.75, 0.89, 0.52], [6.76, 0.35, 7.78], [9.56, 1.13, 9.34]], "O": [[4.09, 7.0, 9.11], [7.48, 1.46, 2.46], [8.16, 4.78, 6.67], [6.69, 7.0, 10.81], [8.02, 3.95, 4.27], [0.08, 10.4, 9.2], [0.18, 9.94, 3.61], [10.25, 2.75, 10.34], [4.06, 7.64, 4.21], [2.95, 5.43, 3.43], [9.05, 6.83, 4.52], [6.3, 10.43, 5.89], [5.18, 4.46, 7.74], [8.64, 10.84, 0.14], [3.06, 9.8, 4.98], [1.54, 2.2, 8.18], [6.64, 2.37, 7.06], [7.32, 1.92, 9.66], [8.9, 8.34, 1.54], [8.16, 4.09, 1.41], [0.07, 5.28, 6.23], [3.1, 5.17, 0.51], [10.61, 5.78, 1.0], [10.38, 1.9, 2.3], [5.31, 1.86, 4.27], [2.75, 10.17, 8.59], [2.79, 6.08, 6.81], [1.2, 7.37, 4.79], [0.61, 5.05, 9.11], [4.51, 7.19, 1.62], [8.39, 10.04, 3.64], [8.43, 1.2, 5.32], [0.77, 0.13, 6.45], [1.24, 7.88, 10.19], [9.67, 2.91, 7.66], [5.34, 10.21, 3.47], [6.62, 9.16, 9.0], [5.08, 0.37, 9.1], [0.33, 9.72, 0.97], [5.39, 5.03, 5.07], [2.96, 10.16, 2.27], [4.91, 1.49, 1.26], [5.35, 4.33, 2.23], [10.9, 2.41, 5.1], [6.8, 6.65, 3.3], [8.23, 4.76, 9.37], [8.72, 10.72, 8.01], [1.09, 3.66, 1.16], [2.15, 0.98, 10.57], [5.72, 4.43, 10.52], [9.64, 9.05, 6.22], [3.67, 1.45, 6.85], [2.66, 3.56, 5.53], [2.16, 1.2, 4.25], [1.36, 7.53, 2.07], [4.25, 8.64, 7.12], [0.82, 8.09, 7.47], [2.98, 2.61, 2.37], [3.63, 9.19, 10.78], [0.64, 4.56, 3.52], [6.26, 9.79, 0.89], [9.33, 8.14, 9.97], [3.52, 3.06, 9.88], [6.35, 7.38, 6.0], [9.47, 6.94, 7.69]], "Sn": [[5.04, 9.01, 5.24], [3.29, 1.29, 8.87], [7.39, 5.79, 5.07], [1.71, 1.88, 6.21], [1.7, 9.96, 10.44], [6.91, 0.47, 4.13], [9.0, 3.05, 5.76], [4.78, 6.26, 10.83], [6.71, 3.62, 8.71], [9.99, 3.62, 1.17], [1.92, 8.91, 3.5], [1.84, 5.36, 5.17], [1.12, 2.59, 3.25], [9.91, 9.01, 8.23], [10.4, 7.23, 5.89], [4.87, 6.04, 3.27], [1.6, 5.54, 1.91], [4.62, 9.24, 9.07], [3.89, 0.89, 3.1], [10.66, 7.79, 0.66], [7.63, 8.82, 10.8], [4.2, 3.34, 0.86], [9.77, 4.96, 8.07]], "Zn": [[6.93, 3.32, 2.79], [7.58, 5.37, 0.2], [8.16, 8.09, 3.3], [4.59, 9.16, 1.62]]}}, "density": {"method": "The volume that VASP's r²SCAN+rVV10 gave after the learned potential's quench.", "known_error": "It was 4% from the measured density (root mean square) in 45 oxide glasses and dense films.", "g_per_cm3": 6.61}, "thermal_conductivity": {"method": "Calculated by the harmonic theory of Allen and Feldman, in r²SCAN+rVV10 without spin, by our plane-wave PAW DFT code. That relaxed the cell's atoms again at its volume, to 0.003 eV/Å, and found its force constants by perturbation theory, at 500 eV and Γ. They were interpolated to 4×4×4 wavevectors, with the long-ranged forces of the Born charges. A mode's diffusivity sums its couplings to the others by the heat flux, and we gave that sum's delta function a Gaussian's standard deviation of 1 meV, which is four spacings of the lower half of the modes. The modes have Bose–Einstein statistics, and the structure is frozen at every temperature. Anharmonicity, the long free paths of sound waves, any electrons' heat and a film's interfaces are left out.", "known_error": "It usually reads low, and it failed its check on films. For about 55 bulk oxide glasses at room temperature, it gave a median 0.8 of the measured value, and 0.65 to 1.1 for eight in ten. About a quarter of those were measured as diffusivities, which we multiplied by our own heat capacities. For 19 oxide and nitride films the median was 0.8 too, but that range was 0.5 to 1.6, and it predicted the changes between one laboratory's films no better than assuming none. In–Zn and In–Ga–Zn oxides read 0.45 to 0.75, and no oxide of Hf or Zr could be checked. Other temperatures are nearly unchecked, and the cold values can be much lower still, as Si₃N₄'s was at 100 K.", "at_300_k_w_per_m_k": 0.769, "along_x_y_and_z_at_300_k_w_per_m_k": [0.767, 0.8, 0.741], "by_temperature_w_per_m_k": {"100 K": 0.42, "150 K": 0.557, "200 K": 0.654, "250 K": 0.722, "300 K": 0.769, "400 K": 0.828, "500 K": 0.86, "600 K": 0.879}}, "dielectric_response": {"method": "Perturbation theory in r²SCAN+rVV10 by our DFT code, on a shifted 2×2×2 mesh, with the ions' part from the harmonic modes at Γ. One soft mode can dominate that part in a cell.", "known_error": "These weren't themselves checked against measurements. In 356 oxide cells both constants were a median 2% above those of a method in VASP, whose static constant erred by about 25% against measured oxides. That one was 1.6 to 1.8 times too high for five of nine films with much La or Zr, and only 0.4 to 0.6 of the four highest measured constants, those of Nb₂O₅, SrTa₂O₆, LaLuO₃ and a bismuth borate.", "electronic_dielectric_constant": 4.34, "static_dielectric_constant": 14.3, "mean_born_charges_e": {"In": 3.36, "O": -2.09, "Sn": 4.06, "Zn": 2.23}}, "notes_on_the_results": {"remarks": ["1 of the 6 melts showed Bragg peaks at first, and ended amorphous only when cooled again, faster."]}, "run_times": ["r²SCAN+rVV10 relaxation, perturbation theory with a field and Allen–Feldman sums in our DFT code (102 atoms): 694 s on 16 vCPUs (AMD EPYC)."]}